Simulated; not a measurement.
{"series": "Capture at the (+1/0) level of v_Si in silicon, alone and with a neighbouring defect", "what_changes": "the neighbour", "about": "These values are gathered from the members' own records, and the series may have further members that aren't given here. A pair of members is compared in the methods that have both. The methods disagree on it if two put it in opposite orders, each by more than any stated margin, and it's otherwise too close to tell if one is within that margin. Signs are counted likewise. A percentage is null where the mean size is within the margin. Agreement between methods doesn't show that they're right.", "quantities": [{"quantity": "the level above the valence band, in eV", "methods_and_checks": ["DFT, in supercells of 120 to 224 sites, with the screened hybrid HSE06, r²SCAN with 1/ε∞ of exact exchange (DD-r²SCAN), the middle-range hybrid HISS and plain r²SCAN. Each has its own band edges and its own curves, along the line between the two charges' minima. A small v is a vacancy. HSE06's levels passed their lab check, missing 55 measured ones, mostly in Si, Ge and GaN, by 0.13 eV on average (10% of the gap), while HISS's and r²SCAN's failed it. HSE06's differences within a host missed by 0.14 eV, nearly their own mean size, its only three in oxides were about 0.4 eV too shallow, and no gate oxide or silicon nitride was checked."], "members": [{"member": "v_Si", "note": "Its own record has further notes.", "HISS": 0.52, "r²SCAN": 0.04}, {"member": "v_Si–v_Si", "note": "Its own record has further notes.", "r²SCAN": 0.04}, {"member": "v_Si–H_i", "note": "Its own record has further notes."}, {"member": "v_Si–Li_i", "note": "Its own record has further notes. It's outside the gap in r²SCAN.", "r²SCAN": 0.0}, {"member": "B_Si–v_Si", "HISS": 0.37, "r²SCAN": 0.08}, {"member": "C_Si–v_Si", "note": "Its own record has further notes.", "r²SCAN": 0.06}, {"member": "N_Si–v_Si", "note": "Its own record has further notes."}, {"member": "v_Si–O_i", "note": "Its own record has further notes. It's outside the gap in r²SCAN.", "DD-r²SCAN": 0.09, "HISS": 0.36}, {"member": "v_Si–F_i", "note": "Its own record has further notes."}, {"member": "Al_Si–v_Si", "DD-r²SCAN": 0.18}, {"member": "S_Si–v_Si", "note": "Its own record has further notes.", "DD-r²SCAN": 0.6, "HISS": 0.91, "r²SCAN": 0.37}, {"member": "v_Si–Cl_i", "note": "Its own record has further notes.", "DD-r²SCAN": 0.66, "HISS": 0.92, "r²SCAN": 0.47}, {"member": "Ga_Si–v_Si", "DD-r²SCAN": 0.23, "HISS": 0.39}, {"member": "Ge_Si–v_Si", "note": "Its own record has further notes.", "HISS": 0.54}, {"member": "As_Si–v_Si", "note": "Its own record has further notes."}, {"member": "Se_Si–v_Si", "note": "Its own record has further notes.", "DD-r²SCAN": 0.5, "HISS": 0.73, "r²SCAN": 0.32}, {"member": "In_Si–v_Si", "note": "Its own record has further notes. In In_Si–v_Si(+1), In has left its site. In In_Si–v_Si(0), In has left its site.", "HISS": 0.48, "r²SCAN": 0.18}, {"member": "Sn_Si–v_Si", "note": "Its own record has further notes. In Sn_Si–v_Si(+1), Sn has left its site. In Sn_Si–v_Si(0), Sn has left its site."}, {"member": "Sb_Si–v_Si", "note": "Its own record has further notes.", "r²SCAN": 0.03}, {"member": "Te_Si–v_Si", "note": "Its own record has further notes.", "DD-r²SCAN": 0.46, "HISS": 0.68}, {"member": "Bi_Si–v_Si", "note": "Its own record has further notes.", "r²SCAN": 0.04}]}, {"quantity": "the mean of the two charges' relaxation energies, in eV", "methods_and_checks": ["DFT, in supercells of 120 to 224 sites, with the screened hybrid HSE06, r²SCAN with 1/ε∞ of exact exchange (DD-r²SCAN), the middle-range hybrid HISS and plain r²SCAN. Each has its own band edges and its own curves, along the line between the two charges' minima. A small v is a vacancy. These missed their lab check: 20 in HSE06, mostly in GaN, were too large by 0.17 eV on average (53% of their mean), as an offset and not a factor, though changes within a host were good to 28%."], "members": [{"member": "v_Si", "note": "Its own record has further notes. HSE06's, DD-r²SCAN's, HISS's and r²SCAN's rest on an extended curve.", "HISS": 0.61}, {"member": "v_Si–v_Si", "note": "Its own record has further notes. In HSE06, DD-r²SCAN, HISS and r²SCAN v_Si–v_Si(+1) changes its electronic state on the way to the valence band, probably as its remaining electron hops to the carrier's atom.", "DD-r²SCAN": 0.07, "r²SCAN": 0.05}, {"member": "v_Si–H_i", "note": "Its own record has further notes."}, {"member": "v_Si–Li_i", "note": "Its own record has further notes. r²SCAN's rests on an extended curve."}, {"member": "B_Si–v_Si"}, {"member": "C_Si–v_Si", "note": "Its own record has further notes."}, {"member": "N_Si–v_Si", "note": "Its own record has further notes."}, {"member": "v_Si–O_i", "note": "Its own record has further notes. HSE06's, DD-r²SCAN's, HISS's and r²SCAN's rest on an extended curve.", "DD-r²SCAN": 0.4, "HISS": 0.58}, {"member": "v_Si–F_i", "note": "Its own record has further notes."}, {"member": "Al_Si–v_Si", "DD-r²SCAN": 0.08}, {"member": "S_Si–v_Si", "note": "Its own record has further notes.", "r²SCAN": 0.23}, {"member": "v_Si–Cl_i", "note": "Its own record has further notes.", "HISS": 0.25}, {"member": "Ga_Si–v_Si"}, {"member": "Ge_Si–v_Si", "note": "Its own record has further notes. HSE06's and HISS's rest on an extended curve.", "HISS": 0.59}, {"member": "As_Si–v_Si", "note": "Its own record has further notes.", "HISS": 0.18}, {"member": "Se_Si–v_Si", "note": "Its own record has further notes. r²SCAN's rests on an extended curve.", "r²SCAN": 0.18}, {"member": "In_Si–v_Si", "note": "Its own record has further notes. In In_Si–v_Si(+1), In has left its site. In In_Si–v_Si(0), In has left its site.", "DD-r²SCAN": 0.03, "HISS": 0.05, "r²SCAN": 0.02}, {"member": "Sn_Si–v_Si", "note": "Its own record has further notes. In Sn_Si–v_Si(+1), Sn has left its site. In Sn_Si–v_Si(0), Sn has left its site.", "DD-r²SCAN": 0.03, "r²SCAN": 0.02}, {"member": "Sb_Si–v_Si", "note": "Its own record has further notes.", "r²SCAN": 0.07}, {"member": "Te_Si–v_Si", "note": "Its own record has further notes."}, {"member": "Bi_Si–v_Si", "note": "Its own record has further notes. DD-r²SCAN's rests on an extended curve. In DD-r²SCAN Bi_Si–v_Si(+1) changes its electronic state on the way to the valence band, probably as its remaining electron hops to the carrier's atom.", "DD-r²SCAN": 0.07, "r²SCAN": 0.02}]}, {"quantity": "the classical barrier to capturing an electron, in eV, where the level is in the gap and the curves give one under 2.5", "methods_and_checks": ["DFT, in supercells of 120 to 224 sites, with the screened hybrid HSE06, r²SCAN with 1/ε∞ of exact exchange (DD-r²SCAN), the middle-range hybrid HISS and plain r²SCAN. Each has its own band edges and its own curves, along the line between the two charges' minima. A small v is a vacancy. These missed their lab check: half of 16 in HSE06 were 0.12 to 2.3 eV where the measured activation energy is under 0.09, so a high one doesn't show that the real capture is slow."], "members": [{"member": "v_Si", "note": "Its own record has further notes. HSE06's, DD-r²SCAN's and HISS's rest on an extended curve.", "HISS": 0.05}, {"member": "v_Si–v_Si", "note": "Its own record has further notes. HSE06's is not found, as the level stops moving. DD-r²SCAN's and r²SCAN's rest on an extended curve."}, {"member": "v_Si–H_i", "note": "Its own record has further notes. HSE06's is not found, as the level stops moving."}, {"member": "v_Si–Li_i", "note": "Its own record has further notes. HSE06's is not found, as the level stops moving."}, {"member": "B_Si–v_Si", "note": "HSE06's, DD-r²SCAN's, HISS's and r²SCAN's rest on an extended curve."}, {"member": "C_Si–v_Si", "note": "Its own record has further notes. HSE06's and r²SCAN's rest on an extended curve."}, {"member": "N_Si–v_Si", "note": "Its own record has further notes. HSE06's is not found, as the level stops moving."}, {"member": "v_Si–O_i", "note": "Its own record has further notes. HSE06's is not found, as the level stops moving."}, {"member": "v_Si–F_i", "note": "Its own record has further notes. HSE06's is 1.0 to 1.7, by where the extension begins."}, {"member": "Al_Si–v_Si", "note": "HSE06's rests on an extended curve."}, {"member": "S_Si–v_Si", "note": "Its own record has further notes. HSE06's is not found, as the level stops moving. r²SCAN's rests on an extended curve.", "r²SCAN": 0.05}, {"member": "v_Si–Cl_i", "note": "Its own record has further notes. HSE06's is not found, as the level stops moving."}, {"member": "Ga_Si–v_Si", "note": "HSE06's, DD-r²SCAN's and HISS's rest on an extended curve."}, {"member": "Ge_Si–v_Si", "note": "Its own record has further notes. HSE06's and HISS's rest on an extended curve.", "HISS": 0.04}, {"member": "As_Si–v_Si", "note": "Its own record has further notes. HSE06's is not found, as the level stops moving."}, {"member": "Se_Si–v_Si", "note": "Its own record has further notes. HSE06's is 0.1 to 0.3, by where the extension begins. DD-r²SCAN's, HISS's and r²SCAN's rest on an extended curve. In HSE06 the range of the electron's barrier includes an extension from a point at which two orbitals seem to mix, which tends to be too high."}, {"member": "In_Si–v_Si", "note": "Its own record has further notes. In In_Si–v_Si(+1), In has left its site. In In_Si–v_Si(0), In has left its site. HSE06's is over 2.5."}, {"member": "Sn_Si–v_Si", "note": "Its own record has further notes. In Sn_Si–v_Si(+1), Sn has left its site. In Sn_Si–v_Si(0), Sn has left its site. HSE06's is over 2.5."}, {"member": "Sb_Si–v_Si", "note": "Its own record has further notes. HSE06's is not found, as the level stops moving."}, {"member": "Te_Si–v_Si", "note": "Its own record has further notes. HSE06's, DD-r²SCAN's, HISS's and r²SCAN's rest on an extended curve."}, {"member": "Bi_Si–v_Si", "note": "Its own record has further notes. HSE06's is not found, as the level stops moving."}]}, {"quantity": "the classical barrier to capturing a hole, in eV, where the level is in the gap and the curves give one under 2.5", "methods_and_checks": ["DFT, in supercells of 120 to 224 sites, with the screened hybrid HSE06, r²SCAN with 1/ε∞ of exact exchange (DD-r²SCAN), the middle-range hybrid HISS and plain r²SCAN. Each has its own band edges and its own curves, along the line between the two charges' minima. A small v is a vacancy. These missed their lab check: half of 16 in HSE06 were 0.12 to 2.3 eV where the measured activation energy is under 0.09, so a high one doesn't show that the real capture is slow."], "members": [{"member": "v_Si", "note": "Its own record has further notes. HSE06's, DD-r²SCAN's, HISS's and r²SCAN's rest on an extended curve.", "DD-r²SCAN": 0.01, "HISS": 0.01, "r²SCAN": 0.05}, {"member": "v_Si–v_Si", "note": "Its own record has further notes. HSE06's, DD-r²SCAN's and HISS's rest on an extended curve. In HSE06, DD-r²SCAN, HISS and r²SCAN v_Si–v_Si(+1) changes its electronic state on the way to the valence band, probably as its remaining electron hops to the carrier's atom.", "DD-r²SCAN": 0.05, "HISS": 0.04, "r²SCAN": 0.0}, {"member": "v_Si–H_i", "note": "Its own record has further notes. HSE06's rests on an extended curve."}, {"member": "v_Si–Li_i", "note": "Its own record has further notes. DD-r²SCAN's rests on an extended curve.", "DD-r²SCAN": 0.0, "HISS": 0.06}, {"member": "B_Si–v_Si", "DD-r²SCAN": 0.01, "r²SCAN": 0.01}, {"member": "C_Si–v_Si", "note": "Its own record has further notes.", "DD-r²SCAN": 0.01, "r²SCAN": 0.01}, {"member": "N_Si–v_Si", "note": "Its own record has further notes. HSE06's rests on an extended curve."}, {"member": "v_Si–O_i", "note": "Its own record has further notes.", "DD-r²SCAN": 0.08, "HISS": 0.05}, {"member": "v_Si–F_i", "note": "Its own record has further notes. HSE06's is not found, as the level stops moving.", "r²SCAN": 0.0}, {"member": "Al_Si–v_Si"}, {"member": "S_Si–v_Si", "note": "Its own record has further notes. HSE06's is not found, as the level stops moving. r²SCAN's rests on an extended curve. In HSE06 the carrier moves to other atoms on the way to the valence band, and the curves follow it.", "r²SCAN": 0.08}, {"member": "v_Si–Cl_i", "note": "Its own record has further notes. HSE06's is over 2.5."}, {"member": "Ga_Si–v_Si", "DD-r²SCAN": 0.03, "r²SCAN": 0.0}, {"member": "Ge_Si–v_Si", "note": "Its own record has further notes. HISS's rests on an extended curve.", "HISS": 0.0}, {"member": "As_Si–v_Si", "note": "Its own record has further notes.", "HISS": 0.04}, {"member": "Se_Si–v_Si", "note": "Its own record has further notes. HSE06's, DD-r²SCAN's, HISS's and r²SCAN's rest on an extended curve.", "r²SCAN": 0.05}, {"member": "In_Si–v_Si", "note": "Its own record has further notes. In In_Si–v_Si(+1), In has left its site. In In_Si–v_Si(0), In has left its site. DD-r²SCAN's rests on an extended curve."}, {"member": "Sn_Si–v_Si", "note": "Its own record has further notes. In Sn_Si–v_Si(+1), Sn has left its site. In Sn_Si–v_Si(0), Sn has left its site. HSE06's rests on an extended curve."}, {"member": "Sb_Si–v_Si", "note": "Its own record has further notes.", "DD-r²SCAN": 0.01, "HISS": 0.06, "r²SCAN": 0.0}, {"member": "Te_Si–v_Si", "note": "Its own record has further notes. HSE06's, DD-r²SCAN's and r²SCAN's rest on an extended curve.", "r²SCAN": 0.04}, {"member": "Bi_Si–v_Si", "note": "Its own record has further notes. HSE06's is 0.1 to 0.2, by where the extension begins. DD-r²SCAN's and HISS's rest on an extended curve. In DD-r²SCAN Bi_Si–v_Si(+1) changes its electronic state on the way to the valence band, probably as its remaining electron hops to the carrier's atom.", "DD-r²SCAN": 0.02, "HISS": 0.08, "r²SCAN": 0.0}]}]}